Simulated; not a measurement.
{"formula": "Zr5Al3", "space_group": "P6_3/mcm", "property": "electric field gradients and quadrupole couplings", "method": {"name": "r²SCAN", "program": "dft", "known_error": "In our tests on 74 crystals, none a known magnet or with a U, 83 quadrupole couplings lay typically 10% from the measured ones, but small ones can be far off, and in four salts with nearly degenerate d orbitals Fe's Mössbauer splittings were mostly 1.6 to 3 times too large."}, "notes": ["The gradients are for atoms at rest. Vzz is the tensor's principal value of largest size. A coupling is the size of eQVzz/h, for the isotope's tabulated quadrupole moment Q (Stone, IAEA, INDC(NDS)-0833, 2021). A site's number counts its element's sites in the structure's order.", "The remaining notes are on the crystal's structure and ground state.", "A real form can lie above another if it is made at high pressure or temperature. DFT can also misrank two forms, as r²SCAN puts rutile above anatase, and hcp Co above bcc."], "caution": "Some of these results are doubtful; see the notes after them.", "values": {"sites": {"Zr1": {"Vzz_1e21_V_per_m2": 12.2, "asymmetry": 0.0, "isotope": "91Zr", "quadrupole_coupling_size_MHz": 52.1, "highest_NQR_line_MHz": 15.6}, "Zr2": {"Vzz_1e21_V_per_m2": -5.06, "asymmetry": 0.83, "isotope": "91Zr", "quadrupole_coupling_size_MHz": 21.5, "highest_NQR_line_MHz": 5.85}, "Al": {"Vzz_1e21_V_per_m2": 1.17, "asymmetry": 0.58, "Vzz_axis": "along c", "isotope": "27Al", "quadrupole_coupling_size_MHz": 4.14, "highest_NQR_line_MHz": 1.17}}}, "structure": {"cell": {"a": 8.322, "c": 5.56}, "sites": [["Zr", "4d", "1/3", "2/3", 0], ["Zr", "6g", 0.2395, 0, 0.25], ["Al", "6g", 0.6071, 0, 0.25]], "relaxed_in": "r²SCAN", "starting_structure": "a calculated one from the Materials Project"}, "ground_state": {"method": "r²SCAN", "program": "dft", "energy_above_hull_meV_per_atom": 61, "magnetic_order": "antiferromagnetic", "kind_of_order_is_decided_in_this_method": false}, "notes_on_the_results": {"notes": ["By Löwdin's projections, Al's p orbital along the axis of Vzz holds 0.83 electrons, and the two across it 0.87 each on average. These counts move charge from anions to cations, so they compare only between sites with like neighbours, and to about 0.03 electron. In our tests an imbalance of under 0.2 electron followed the gradient poorly.", "At Zr1 and Zr2, a coarser mesh of k-points may change the gradient by up to a quarter, or by 0.04 × 10²¹ V/m² where it is small.", "The gradients are those of the magnetic state, whose order, uneven filling of the orbitals or slight distortion can give a site a gradient or an asymmetry that the structure's symmetry forbids. Where it makes a site's atoms differ, the largest is given. Vzz runs from +1.10 to +1.17 at Al. An NQR line leaves out the hyperfine field of that order, which would split it.", "Where the asymmetry is near 1, Vzz's sign and axis say little.", "The remaining notes are on the crystal's structure and ground state.", "Another structure of this formula, one from the Materials Project in space group I4/mcm, lies 38 meV per atom below the crystal.", "The magnetic order is undecided, since the lowest states are too close to rank with confidence. Only some starts reach its moments, and DFT often gives such a metal moments that the real one lacks, so this one's may not be real."]}, "run_times": {"this_property": ["r²SCAN single point with electric field gradients, 2 runs (32 atoms, spin-polarised): 51 s (100 k-points) and 94 s (245 k-points) on 16 vCPUs (AMD EPYC).", "r²SCAN single point (32 atoms, 180 k-points, spin-polarised): 2.0 min on 16 vCPUs (AMD EPYC).", "Together these used 71 vCPU-minutes."]}}